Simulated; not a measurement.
{"formula": "Zr5CoRu4", "space_group": "P4/mmm", "property": "electric field gradients and quadrupole couplings", "method": {"name": "r²SCAN", "program": "dft", "known_error": "In our tests on 74 crystals, none a known magnet or with a U, 83 quadrupole couplings lay typically 10% from the measured ones, but small ones can be far off, and in four salts with nearly degenerate d orbitals Fe's Mössbauer splittings were mostly 1.6 to 3 times too large."}, "notes": ["The gradients are for atoms at rest. Vzz is the tensor's principal value of largest size. A coupling is the size of eQVzz/h, for the isotope's tabulated quadrupole moment Q (Stone, IAEA, INDC(NDS)-0833, 2021). A site's number counts its element's sites in the structure's order.", "The gradients are those of the magnetic state, whose order, uneven filling of the orbitals or slight distortion can give a site a gradient or an asymmetry that the structure's symmetry forbids. Where it makes a site's atoms differ, the largest is given. An NQR line leaves out the hyperfine field of that order, which would split it.", "The remaining notes are on the crystal's structure and ground state.", "r²SCAN puts the magnetic metals Cr, Fe and Co too low in energy beside many of their compounds, so one that has been made can seem unstable, most of all where that element is among its competing phases.", "r²SCAN can give a metal moments that are too large, or that the real one lacks, and can choose the wrong order."], "caution": "Some of these results are doubtful; see the notes after them.", "structure": {"cell": {"a": 3.245, "c": 16.326}, "sites": [["Zr", "1a", 0, 0, 0], ["Zr", "2g", 0, 0, 0.2009], ["Zr", "2g", 0, 0, 0.4018], ["Co", "1d", 0.5, 0.5, 0.5], ["Ru", "2h", 0.5, 0.5, 0.1003], ["Ru", "2h", 0.5, 0.5, 0.3005]], "relaxed_in": "r²SCAN", "starting_structure": "a calculated one from the Alexandria database"}, "values": {"sites": {"Zr1": {"Vzz_1e21_V_per_m2": -0.31, "asymmetry": 0.0, "isotope": "91Zr", "quadrupole_coupling_size_MHz": 1.31, "highest_NQR_line_MHz": 0.394}, "Zr2": {"Vzz_1e21_V_per_m2": -0.2, "asymmetry": 0.0, "isotope": "91Zr", "quadrupole_coupling_size_MHz": 0.868, "highest_NQR_line_MHz": 0.261}, "Zr3": {"Vzz_1e21_V_per_m2": -0.2, "asymmetry": 0.0, "isotope": "91Zr", "quadrupole_coupling_size_MHz": 0.86, "highest_NQR_line_MHz": 0.258}, "Co": {"Vzz_1e21_V_per_m2": 0.51, "asymmetry": 0.0, "Vzz_axis": "along c", "isotope": "59Co", "quadrupole_coupling_size_MHz": 5.15, "highest_NQR_line_MHz": 1.1}, "Ru1": {"Vzz_1e21_V_per_m2": null}, "Ru2": {"Vzz_1e21_V_per_m2": null}}}, "ground_state": {"method": "r²SCAN", "program": "dft", "energy_above_hull_meV_per_atom": 6, "magnetic_order": "ferromagnetic", "kind_of_order_is_decided_in_this_method": false}, "notes_on_the_results": {"notes": ["In 10²¹ V/m², Vzz comes out as +0.42 (asymmetry 0.00) at Ru1 and +0.08 (asymmetry 0.00) at Ru2. That isn't given as a value, since it changes much with the k-points.", "By Löwdin's projections, Co's d orbitals hold 7.74 electrons, and dxy + dx²−y² − (dxz + dyz)/2 − dz² is −0.02, with z along the axis of Vzz. These counts move charge from anions to cations, so they compare only between sites with like neighbours, and to about 0.03 electron. A positive imbalance makes Vzz more positive, but uneven p orbitals, which aren't counted, often outweigh it.", "At Zr1, Zr2 and Zr3, a coarser mesh of k-points may change the gradient by up to a quarter, or by 0.04 × 10²¹ V/m² where it is small.", "The remaining notes are on the crystal's structure and ground state.", "The magnetic order is undecided, since the lowest states are too close to rank with confidence."]}, "run_times": {"this_property": ["r²SCAN single point with electric field gradients, 2 runs (10 atoms, spin-polarised): 40 s (1,176 k-points) and 58 s (2,352 k-points) on 16 vCPUs.", "r²SCAN single point (10 atoms, 512 k-points, spin-polarised): 95 s on 4 vCPUs (AMD EPYC).", "Together these used 32 vCPU-minutes."]}}